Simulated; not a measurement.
{"formula": "Ni2P2O7", "space_group": "P2_1/c", "property": "electronic permittivity and Born charges", "method": {"name": "HSE06 perturbation theory, with the ions held, on the structure from r²SCAN+U (U = 2.4 eV on Ni), in its magnetic order and averaged over that order's domains", "program": "dft", "known_error": "In our tests of HSE06 on 15 magnetic insulators, beside four in which it gave no value or didn't finish, the electronic permittivity was typically 6% from the measured one, and no crystal's mean error was much over 10%, except in two compounds of Eu, whose values were 20 and 51% too high."}, "notes": ["The indices and the reflectance, at normal incidence, hold well below the gap and above the vibrations, and the polarisability is by Clausius and Mossotti's relation. A single permittivity is a mean over directions, and the single index and the reflectance follow from the mean electronic permittivity. The principal indices are listed lowest first, and the birefringence is their spread.", "Tensors have x along a and y in the plane of a and b, and a Born tensor is that of the atom at its site's listed position, with a row for each direction of the field. An element's sites are numbered in the structure's order.", "The structure's stability wasn't tested in HSE06.", "The remaining notes are on the crystal's structure and ground state.", "In our tests on oxides of divalent Mn or Ni, the gap in r²SCAN with a U was mostly too narrow, by up to 1.8 eV.", "r²SCAN+U can choose the wrong magnetic order, or give one to a crystal that really has none."], "caution": "The crystal's structure or ground state is in some doubt; see the notes after the results.", "values": {"electronic_permittivity": 3.04, "refractive_index": 1.74, "principal_refractive_indices": [1.721, 1.755, 1.757], "birefringence": 0.036, "reflectance_below_the_gap": 0.074, "electronic_polarisability_Å3_per_formula_unit": 11.4, "electronic_permittivity_tensor": [[3.07, 0, -0.02], [0, 3.09, 0], [-0.02, 0, 2.97]], "born_charges_e": [{"site": "Ni1", "mean": 2.23, "tensor": [[2.35, -0.03, -0.2], [-0.04, 2.54, -0.02], [-0.22, 0.05, 1.81]]}, {"site": "Ni2", "mean": 2.32, "tensor": [[2.32, 0.01, 0.16], [-0.04, 2.4, -0.04], [0.14, 0.02, 2.23]]}, {"site": "P1", "mean": 3.9, "tensor": [[3.85, -0.24, -0.15], [0.15, 3.73, 0.06], [-0.06, -0.23, 4.11]]}, {"site": "P2", "mean": 3.91, "tensor": [[4.11, -0.03, 0.06], [-0.2, 3.67, -0.22], [0.08, -0.05, 3.95]]}, {"site": "O1", "mean": -1.74, "tensor": [[-1.35, -0.32, 0], [-0.28, -1.93, 0.61], [0.01, 0.66, -1.93]]}, {"site": "O2", "mean": -1.73, "tensor": [[-1.4, 0.42, 0.02], [0.45, -2.19, -0.5], [0.04, -0.59, -1.61]]}, {"site": "O3", "mean": -1.76, "tensor": [[-2.29, -0.13, 0.71], [-0.06, -1.46, -0.09], [0.72, -0.09, -1.53]]}, {"site": "O4", "mean": -1.92, "tensor": [[-1.92, 0.06, -1.19], [0.02, -1.13, -0.08], [-1.17, -0.06, -2.7]]}, {"site": "O5", "mean": -1.79, "tensor": [[-2.69, -0.01, 0.46], [-0.03, -1.46, -0.13], [0.32, -0.12, -1.22]]}, {"site": "O6", "mean": -1.67, "tensor": [[-1.57, -0.69, 0.17], [-0.7, -2.26, 0.27], [0.17, 0.33, -1.18]]}, {"site": "O7", "mean": -1.75, "tensor": [[-1.41, -0.31, -0.04], [-0.32, -1.91, 0.65], [-0.04, 0.73, -1.93]]}]}, "structure": {"cell": {"a": 6.947, "b": 8.281, "c": 8.991, "beta": 113.72}, "sites": [["Ni", "4e", 0.1937, 0.0589, 0.322], ["Ni", "4e", 0.2696, 0.0744, 0.8911], ["P", "4e", 0.0297, 0.7251, 0.9659], ["P", "4e", 0.4395, 0.7294, 0.2563], ["O", "4e", 0.0243, 0.0883, 0.6581], ["O", "4e", 0.0523, 0.6116, 0.396], ["O", "4e", 0.1217, 0.2357, 0.4495], ["O", "4e", 0.2499, 0.6666, 0.0956], ["O", "4e", 0.3784, 0.2383, 0.2981], ["O", "4e", 0.3824, 0.6122, 0.8073], ["O", "4e", 0.4766, 0.5942, 0.3802]], "relaxed_in": "r²SCAN+U (U = 2.4 eV on Ni)", "starting_structure": "a calculated one from the Materials Project"}, "ground_state": {"method": "r²SCAN+U", "program": "dft", "energy_above_hull_meV_per_atom": 0, "magnetic_order": "ferrimagnetic", "kind_of_order_is_decided_in_this_method": false}, "notes_on_the_results": {"notes": ["The remaining notes are on the crystal's structure and ground state.", "The magnetic order is undecided, since the lowest states are too close to rank with confidence."]}, "run_times": {"this_property": ["HSE06 single point (44 atoms, 6 k-points, spin-polarised): 89 s on 16 vCPUs (AMD EPYC).", "HSE06 DFPT permittivity and Born charges with their ground state (44 atoms, 6 k-points, further k-points of its own for the field's response, spin-polarised): 9.8 min on 32 vCPUs (AMD EPYC).", "Together these used 5.6 vCPU-hours."]}}